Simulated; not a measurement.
{"conductor": "Re (hcp)", "boundary": "(11-22)[1-100] symmetric tilt boundary", "disorientation_deg": 64, "series": ["The resistance of grain boundaries in Re (hcp): symmetric tilt about [1-100]", "The resistance of grain boundaries in Re (hcp): twins by 180° about the boundary's normal", "The resistance of the (11-22)[1-100] symmetric tilt boundary in hcp conductors"], "method": "Landauer transmission at zero bias between two semi-infinite perfect crystals, from plane-wave PAW DFT in our DFT code, in r²SCAN, PBEsol, LAK (the meta-GGA of Lebeda, Aschebrock and Kümmel) and PBEsol+SOC (with spin–orbit coupling), all on one structure. The junction's potential comes from a slab of 86 atoms, with about 15 Å or more of each crystal, k-points that span 38 Å or more, a Gaussian smearing of 0.1 eV and no search for lower electronic states. Each crystal's potential comes from a bulk run of its own. The plane waves fade out smoothly around 420 eV in r²SCAN, 330 eV in PBEsol, 570 eV in LAK and 330 eV in PBEsol+SOC. The conductance per area, G, is averaged over the electrons' energies at 300 K, with the atoms at rest, and is summed over 737 inequivalent k-points in r²SCAN, which the program refined. With G₁ and G₂ the perfect crystals' ballistic conductances, the specific resistance is 1/G − (1/G₁ + 1/G₂)/2, a formula that takes the arriving electrons' directions to be randomised. 1 fΩ m² is 10⁻¹⁵ Ω m². In r²SCAN, PBEsol, LAK and PBEsol+SOC we left out the program's second self-consistent run, at 300 K and on refined k-points.", "structure_found_by": "The clean boundary is flat, ordered and at 0 K. 1,969 trials on interatomic potentials, ranked by the learned potential PET-MAD, proposed its forms. r²SCAN relaxed the best in a periodic bicrystal, whose boundaries are about 13 Å apart, and this is the lowest that ended soundly, or the simplest that ties with it. It was then set between two perfect crystals at r²SCAN's lattice, which were held at the offset of that bicrystal's grains, and r²SCAN relaxed the 20 Å between them again, in a slab with about 7 Å or more of each.", "tests": "On 15 ordered grain boundaries in 11 conductors, 25 Å of each crystal in the slab changed the resistance by at most 0.5%. Relaxing a region about 10 Å thicker around each of those boundaries changed its resistance by at most 2%. As a second code, SIESTA with TBtrans repeated 200 of our smaller ordered boundaries in PBEsol, on the same structures and by the same formula. Of those, 95 had a guest, and 183 were drawn at random. It gave no result on 2 more. Our DFT code's whole resistance differed from SIESTA's by a median 1.3%, and by at most 20%.", "lab_check": "This method missed its lab check. As a share of what measured polycrystals show for each boundary crossed, which is itself uncertain by up to twofold, the median resistance of clean coincidence boundaries was about 90% in Al, 20% in Cu and 20% in Ni. Against less certain measurements it was about 50% in Au and 80% in Mo. Aluminium's coherent twin resisted 9 times as much as in its one measurement, in each of two programs. Earlier studies by this method missed too, as real boundaries in bulk metals resisted more than the calculated ones.", "results": {"r²SCAN": {"specific_resistance_fOhm_m2": 0.853, "conductance_per_fOhm_m2": 0.5994, "perfect_crystal's_ballistic_conductance_per_fOhm_m2": 1.23, "percent_of_channels_reflected": 51.1, "program's_estimate_of_the_k_sum's_error_in_the_conductance_percent": 0.7}, "PBEsol": {"specific_resistance_fOhm_m2": 0.807, "conductance_per_fOhm_m2": 0.6249, "perfect_crystal's_ballistic_conductance_per_fOhm_m2": 1.26, "percent_of_channels_reflected": 50.4, "program's_estimate_of_the_k_sum's_error_in_the_conductance_percent": 0.7}, "LAK": {"specific_resistance_fOhm_m2": 0.962, "conductance_per_fOhm_m2": 0.545, "perfect_crystal's_ballistic_conductance_per_fOhm_m2": 1.15, "percent_of_channels_reflected": 52.4, "program's_estimate_of_the_k_sum's_error_in_the_conductance_percent": 0.7}, "PBEsol+SOC": {"specific_resistance_fOhm_m2": 0.997, "conductance_per_fOhm_m2": 0.4945, "perfect_crystal's_ballistic_conductance_per_fOhm_m2": 0.976, "percent_of_channels_reflected": 49.3, "program's_estimate_of_the_k_sum's_error_in_the_conductance_percent": 0.8}}, "range_across_methods_as_percent_of_their_mean": 21.0, "resistivity_that_one_such_boundary_across_a_line_every_10_nm_would_add_uOhm_cm": {"r²SCAN": 8.53, "PBEsol": 8.07, "LAK": 9.62, "PBEsol+SOC": 9.97}, "copper_calculated_likewise": {"boundary": "Σ5 (210)[001] symmetric tilt boundary", "specific_resistance_fOhm_m2": {"r²SCAN": 0.142, "PBEsol": 0.14, "LAK": 0.146}, "this_boundary's_over_that": {"r²SCAN": 6.0, "PBEsol": 5.8, "LAK": 6.6}}, "the_boundary": {"about": "In r²SCAN, for the clean boundary in the periodic bicrystal. A bond joins atoms within 3.32 Å. An atom is disturbed if its neighbours lie, as a root mean square, over a tenth of the shortest bond from their places in either grain.", "lattice_constants_A": [2.758, 2.758, 4.462], "energy_J_m2": 0.581, "excess_volume_A3_per_A2": 0.09, "repeat's_area_A2": 25.1, "the_boundary's_plane_is": "a mirror", "disturbed_atoms_per_nm2": 23.9, "net_bonds_missing_per_nm2": 8.0, "shortest_distances_A": {"bicrystal": {"Re–Re": 2.57}, "bulk": {"Re–Re": 2.74}}}, "its_electrons": {"method": "r²SCAN", "percent_reflected_at_0.15_eV_below_the_Fermi_level_at_it_and_0.15_eV_above": [52, 51, 50], "least_and_most_Bader_charge_e": {"between_the_crystals": {"Re": [-0.02, 0.03]}, "in_the_lower_crystal": {"Re": 0.0}}}, "structure": {"repeat_in_the_plane_A": [[4.7775, 0.0, 0.0], [0.0, 5.2457, 0.0]], "lower_crystal": {"fills_the_heights_below_A": 2.976, "vectors_A": [[4.7775, 0.0, 0.0], [0.0, 5.2457, 0.0], [-2.3887, 0.7252, 1.1731]], "atoms_A": [["Re", 3.981, 3.572, 5.909], ["Re", 5.574, 5.469, 4.736]]}, "atoms_between_A": [["Re", 3.973, 2.128, 3.565], ["Re", 3.193, 4.751, 3.565], ["Re", 1.586, 2.853, 4.732], ["Re", 0.803, 0.23, 4.732], ["Re", 3.978, 3.561, 5.915], ["Re", 3.188, 0.938, 5.915], ["Re", 0.797, 1.688, 7.076], ["Re", 1.591, 4.31, 7.076], ["Re", 3.989, 5.045, 8.254], ["Re", 3.178, 2.422, 8.254], ["Re", 0.777, 3.118, 9.417], ["Re", 1.612, 0.495, 9.417], ["Re", 3.97, 1.203, 10.644], ["Re", 3.196, 3.826, 10.644], ["Re", 0.791, 4.628, 11.704], ["Re", 1.597, 2.005, 11.704], ["Re", 4.051, 2.667, 12.991], ["Re", 3.115, 0.044, 12.991], ["Re", 0.791, 4.628, 14.277], ["Re", 1.597, 2.005, 14.277], ["Re", 3.97, 1.203, 15.338], ["Re", 3.196, 3.826, 15.338], ["Re", 1.612, 0.495, 16.565], ["Re", 0.777, 3.118, 16.565], ["Re", 3.178, 2.422, 17.728], ["Re", 3.989, 5.045, 17.728], ["Re", 0.797, 1.688, 18.906], ["Re", 1.591, 4.31, 18.906], ["Re", 3.188, 0.938, 20.067], ["Re", 3.978, 3.561, 20.067], ["Re", 0.803, 0.23, 21.249], ["Re", 1.586, 2.853, 21.249], ["Re", 3.193, 4.751, 22.416], ["Re", 3.973, 2.128, 22.416]], "upper_crystal": {"fills_the_heights_above_A": 23.006, "vectors_A": [[-4.7775, 0.0, 0.0], [0.0, -5.2457, 0.0], [2.3887, -0.7252, 1.1731]], "atoms_A": [["Re", 0.796, 1.674, 18.9], ["Re", -0.796, -0.224, 17.727]]}}, "run_times": ["r²SCAN relaxation between two leads, in our DFT code (58 atoms): 75 s on 32 vCPUs (AMD EPYC 9755).", "r²SCAN transmission in our DFT code (86 atoms): 772 s on 32 vCPUs (AMD EPYC 9755).", "PBEsol transmission in our DFT code (86 atoms): 60 s on one H100.", "LAK transmission in our DFT code (86 atoms): 870 s on 32 vCPUs (Intel Xeon).", "PBEsol+SOC transmission in our DFT code (86 atoms): 184 s on one H100."]}